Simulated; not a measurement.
{"formula": "Ag2MgSnS4", "space_group": "I-4", "property": "core-level shift in X-ray photoemission", "of": {"line": "Sn 3d", "reference": "white tin, in space group 141"}, "method": {"name": "r²SCAN without spin–orbit coupling, with a core electron taken out of one atom in a supercell of 64 atoms, and the valence electrons relaxed (ΔSCF). Our own script subtracts the reference crystal's result", "program": "VASP 6.6.1, with our DFT code and pydefect 0.10.1 for a charged supercell's images", "known_error": "In our tests on 31 lines of mostly covalent crystals with a gap and no oxygen or halogen, it missed the measured shifts by 0.3 eV on average, usually too high, and by about 0.9 in diamond, AlN and ZnS, while in ionic oxides most shifts were about 1 eV too high."}, "notes": ["The hole leaves the supercell charged. The screening part includes a correction of +0.31 eV for its periodic images, with the electrons' permittivity of 5.8 to 5.9 that our DFT code gives in r²SCAN.", "Counted from the valence band's top, as the known error's measurements of such crystals are too, a shift tells as much of that top as of the atom's charge. Counted from the Fermi level, as most spectra are, the line would lie higher by up to that top's real distance from the conduction band. The top is r²SCAN's, whose error differs between kinds of state, so a small shift between two crystals with unlike tops may be the functional's.", "A positive shift is a higher binding energy than the reference's. The initial-state part is from the level's depth in the ground state, and the screening part is positive where the hole is screened less well than in the reference. Satellites, vibrations and surfaces are left out.", "The level's depth is from the crystal's own cell, and the screening part from two runs of the supercell with the same settings, with the hole and without. There the hole's atom is a species of its own, and the others may have softer PAW files.", "The reference was calculated at its measured structure.", "The remaining notes are on the crystal's structure and ground state.", "r²SCAN puts Cu's and Ag's filled d levels too high, so such a compound's gap is typically 0.6 to 1.1 eV too narrow, and can close."], "values": {"binding_energy_from_the_valence_band_top_eV": 485.89, "binding_energy_shift_eV": 0.99, "initial_state_part_eV": 0.0, "screening_part_eV": 0.99, "counted_from": "the valence band's top", "reference_counted_from": "the Fermi level"}, "structure": {"cell": {"a": 5.84, "c": 11.214}, "sites": [["Ag", "2a", 0, 0, 0], ["Ag", "2c", 0, 0.5, 0.25], ["Mg", "2b", 0, 0, 0.5], ["Sn", "2d", 0, 0.5, 0.75], ["S", "8g", 0.2306, 0.254, 0.6254]], "relaxed_in": "r²SCAN", "starting_structure": "a calculated one from the Alexandria database"}, "ground_state": {"method": "r²SCAN", "program": "our DFT code", "energy_above_hull_meV_per_atom": 5, "magnetic_order": "none"}, "run_times": {"this_property": ["Our DFT code, r²SCAN DFPT permittivity and Born charges with their ground state (8 atoms, 5×5×5 k-mesh, 7×7×7 k-mesh for the density and further k-points of its own for the field's response): 25 s on 16 vCPUs (AMD EPYC).", "pydefect, image-charge correction: 2 s on 4 vCPUs (Intel Xeon).", "Its runs, timed or not, include those on its reference."]}}